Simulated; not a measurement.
{"fragment": "Si", "formula": "Si", "covered_by": "Si*, 21 in the cell, or 16.9 a nm²", "face": "tetragonal WSi₂(112)", "about": "Part of a network of reactions for the thermal atomic layer deposition of WSi2 on itself. The slab was cut from the crystal at rev-vdW-DF2's lattice (a = 3.226, c = 7.858 Å), and is 8.4 Å thick, with its lowest 57% of atoms held and Si outermost. In rev-vdW-DF2 it had the lowest surface energy of 19 endings of 9 low-index faces that aren't polar, each in its smallest cell, at chemical potentials midway between those of the film's equilibria with its two neighbouring solids. In rev-vdW-DF2's tests of this slab with Cl, CO and an adatom, a finer k-mesh than the energies' moved an energy of adsorption by up to 0.005 eV (0.3%), a wider cell (where the site was the same) by 0.04 eV (2.4%), and more held layers by 0.09 eV (5.5%), where the percentages are of those energies' mean size. Its outer atoms shift off their symmetric places, in patterns that lie within 0.02 eV a cell of one another. The film is taken to be this form of the crystal, though it may grow in another, or be amorphous.", "method": "Plane-wave PAW DFT in our DFT code. rev-vdW-DF2 made the structures and vibrations, from starts that learned potentials proposed, and r²SCAN+rVV10, optB88-vdW and RPBE are single points on those structures. optB88-vdW is close kin to rev-vdW-DF2, so their agreement shows little. RPBE has no dispersion, so it binds large fragments too weakly, to the slab and to each other. A star marks what is adsorbed. Energies are electronic, with no zero-point energy unless they say so. PET-MAD ran with D3 dispersion. The slab is W24Si60, with its lowest 48 atoms held, in a cell of 1.24 nm² by 25 Å, with a dipole correction. Its k-mesh is 2×2 shifted for structures and 3×3 for energies, which are extrapolated from a Gaussian smearing of 0.2 eV. Each energy had a search for lower electronic states. rev-vdW-DF2's also tested for a magnet, and the other methods have spin only where it found one. In a bond or a structure the slab's atoms are marked (s) and the layer's (l), and z is from the slab's highest atom under the layer alone. Atoms count as bonded within 1.22 times the sum of their covalent radii plus 0.1 Å, and hollows of different stacking aren't told apart. Wavenumbers are with the slab held still, so by the reduced mass the stretch of a bond to one of its atoms is too low, by up to about half where that atom is much the lighter. The layer is held still too, so the stretch of a heavy atom's bond to one of its light atoms can be several times too low. The layer serves as the surface. Its atoms stay near their places in the lowest arrangement found in which all touch the slab, and none of the slab's moves by over about 1.8 Å. Each energy is taken against that layer alone. Whatever the equation names is added to the whole layer. Whether such a layer would form, or last at a process's temperature, isn't tested here.", "the_layer_alone_in_rev-vdW-DF2": {"copies_by_their_bonds": {"Si to 1 Si": 10, "Si to 2 Si and 1 W": 6, "Si to 1 Si and 1 W": 2, "Si to 3 Si and 1 W": 1, "Si to 4 Si and 1 W": 1, "no bond to the slab": 1}, "contacts_of_bonding_length_between_copies": {"Si–Si": 33}, "it_rebuilds_the_face": "It moves atoms of the slab by up to about 1.3 Å."}, "known_errors": ["Against 9 binding energies of H, O and small molecules on Ru, Rh and Ir, derived from measurements, the mean absolute error was 0.33 eV (29% of the mean size) in rev-vdW-DF2, 0.49 (43%) in r²SCAN+rVV10, 0.33 (29%) in optB88-vdW and 0.29 (25%) in RPBE. In rev-vdW-DF2, all of them were too strong. RPBE's error is mostly that of NH₃ and two alkanes, which it binds too weakly or not at all. In rev-vdW-DF2, 7 differences between them of over 0.2 eV (0.61 on average) were 25% off, and 100% had the right sign. So rev-vdW-DF2 missed our pass mark (0.2 eV and 25%, with differences under 50% off and 85% right in sign). Trends between faces are barely tested. No measured case had a halogen, a precursor or a large ligand, or was on Mo or a compound.", "No measured case had B, Si, P, a bare cluster or a C–C scission, and the error in an energy of formation grows with each atom.", "That check is of clean faces. Among spectators only two values were checked, water's binding among O on Ru and CO's barrier to burning among O on Rh (with 0.44 of a layer, against the measured 0.5), and the mean absolute error was 0.18 eV (20% of the mean size) in rev-vdW-DF2, 0.33 (37%) in r²SCAN+rVV10, 0.18 (21%) in optB88-vdW and 0.27 (30%) in RPBE. These are too few for a pass.", "A lower arrangement may exist. A fragment that is no step's reactant has seldom had such a start.", "Of 161 random states and tops on covered faces, a search twice as long from another seed found one lower by over 0.1 eV for 29 (18%), by 1.12 eV at most, and only a higher one for 25. It found one for 1 of the 2 that had none.", "In 14 random cases with no spin in the narrower cells, VASP's r²SCAN+rVV10 gave the saddles' heights over their two ends within 0.008 eV of this program's on average (1.0% of their mean size), and 0.04 eV at worst."], "search": "The learned potential PET-MAD relaxed 32 starts. Another learned potential relaxed the lowest again, with more starts. DFT relaxed 5 of the proposed structures.", "reaction": "SiH4(g) → Si* + 2 H2(g)", "its_energy_eV": {"covered": {"rev-vdW-DF2": -0.4, "r²SCAN+rVV10": -0.16, "optB88-vdW": -0.36, "RPBE": -0.16, "range": "0.24 eV, 89% of their mean size (0.24 eV without RPBE)", "signs": "agree"}, "clean": {"rev-vdW-DF2": -0.16, "r²SCAN+rVV10": -0.06, "optB88-vdW": 0.01, "RPBE": 0.05}}, "rise_from_the_clean_face_eV": {"rev-vdW-DF2": -0.24, "r²SCAN+rVV10": -0.1, "optB88-vdW": -0.37, "RPBE": -0.21, "range": "0.27 eV, 117% of their mean size (0.27 eV without RPBE)", "signs": "agree"}, "in_rev-vdW-DF2": {"bonded": "Si to 3 Si", "bonded_on_the_clean_face": "Si to 4 Si and 1 W", "bonds_to_the_slab_Å": {"Si1–Si(l)": [2.37, 2.41, 2.55]}, "bader_charge_e": 0.18, "work_function_eV": {"the_layer_alone": 4.44, "with_it": 4.53}, "wavenumbers_cm-1": "185 261 284", "structure_Å": "Si1 0.00 0.00 3.06; Si(l) -0.44 1.42 0.99; Si(l) 1.63 -1.51 2.12; Si(l) -1.65 -1.29 1.95"}, "doubts": ["Some of these results are doubtful; see the notes after them."], "notes_on_the_results": {"doubts": ["Si* moves distant atoms of the slab or the layer by up to 0.41 Å, so its energy may include a change of the face itself."]}, "run_times": ["a search for a fragment's layers with the learned potential PET-MAD (113 atoms): 3,032 s on 16 vCPUs (AMD EPYC).", "anneals by molecular dynamics, and relaxations with a learned potential, and not DFT (105 atoms): 112 s on one shared H100.", "relaxations with a learned potential, and not DFT, 2 runs (105 to 106 atoms): 2 to 8 s each on one shared H100.", "rev-vdW-DF2 relaxation of a slab in our DFT code, 10 runs (105 to 106 atoms): 67 to 358 s each on 16 vCPUs (AMD EPYC, Intel Xeon).", "rev-vdW-DF2 single point on a slab in our DFT code, with a search for lower electronic states, 3 runs (105 to 106 atoms): 21 to 296 s each on 16 vCPUs (AMD EPYC).", "a search for a fragment's poses with the learned potential PET-MAD (106 atoms): 116 s on 16 vCPUs (AMD EPYC).", "r²SCAN+rVV10 single point on a slab in our DFT code, with a search for lower electronic states, 2 runs (105 to 106 atoms): 108 to 144 s each on 16 vCPUs (AMD EPYC).", "optB88-vdW single point on a slab in our DFT code, with a search for lower electronic states, 2 runs (105 to 106 atoms): 33 to 49 s each on 16 vCPUs (AMD EPYC).", "RPBE single point on a slab in our DFT code, with a search for lower electronic states, 2 runs (105 to 106 atoms): 25 to 33 s each on 16 vCPUs (AMD EPYC).", "rev-vdW-DF2 force constants of an adsorbate by finite differences in our DFT code (106 atoms): 93 s on 16 vCPUs (Intel Xeon)."]}